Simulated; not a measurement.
{"formula": "FeSeO4·H2O", "space_group": "C2/c", "property": "Bader charges", "method": {"name": "r²SCAN+U (U = 2.5 eV on Fe), with Bader's analysis of the density", "program": "our DFT code", "known_error": "In our tests on over 100 crystals, our DFT code's and VASP's mean charges of an element differed by 0.01 e in the median, and by about 0.3 e at most, in perchlorates, where our DFT code's match a calculation with all the electrons."}, "notes": ["Sites are numbered by element in the order of the structure's list, and are given only where an element's atoms differ by 0.05 e or more.", "A Bader charge is not an oxidation state: in a salt it's usually smaller, and in an alloy it also counts how the atoms share the space.", "Our own script averages the atoms' charges, and gives any maximum of the density on a bond between two like atoms of a non-metal or metalloid to those atoms.", "The remaining notes are on the crystal's structure and ground state.", "In our tests on oxides, the gap in r²SCAN with a U missed measured ones by 0.5 eV on average, and was about as often too wide as too narrow.", "r²SCAN+U can choose the wrong magnetic order, or give one to a crystal that really has none."], "values": {"mean_charges_e": {"Fe": 1.56, "H": 0.65, "Se": 2.98, "O": -1.17}, "charges_of_unlike_sites_e": {"O1": -1.27, "O2": -1.13, "O3": -1.16}, "mean_basin_volumes_Å3": {"Fe": 9.8, "H": 1.7, "Se": 8.2, "O": 15.6}}, "structure": {"cell": {"a": 7.143, "b": 8.027, "c": 7.725, "beta": 116.26}, "sites": [["Fe", "4c", 0.25, 0.25, 0], ["H", "8f", 0.0804, 0.0414, 0.7044], ["Se", "4e", 0, 0.4135, 0.25], ["O", "4e", 0, 0.8863, 0.25], ["O", "8f", -0.0091, 0.2993, 0.4218], ["O", "8f", 0.2107, 0.4659, 0.8422]], "relaxed_in": "r²SCAN+U (U = 2.5 eV on Fe)", "starting_structure": "a calculated one from the Open Quantum Materials Database"}, "ground_state": {"method": "r²SCAN+U", "program": "our DFT code", "energy_above_hull_meV_per_atom": 40, "magnetic_order": "antiferromagnetic"}, "run_times": {"this_property": ["Our DFT code, r²SCAN+U single point with Bader charges (36 atoms, 120 k-points, spin-polarised): 45 s on 16 vCPUs (Intel Xeon)."]}}